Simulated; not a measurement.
{"formula": "Sr2Cu(SeO3)3", "space_group": "P-1", "property": "effective masses", "method": {"name": "r²SCAN without spin–orbit coupling or phonons, as the bare bands' conductivity masses, averaged over each edge's carriers at 300 K", "program": "The DFT code and BoltzTraP2 26.3.1", "known_error": "We have no test on magnets or on bands as narrow as its electrons' and holes', whose masses depend strongly on the functional, and whose real carriers often hop as small polarons."}, "notes": ["A carrier's mass is the harmonic mean over directions.", "The distance to the next band is the least at one k-point, among the states within 0.1 eV of the edge.", "The moments are held in their order, which a real crystal may have lost at 300 K. Another order, even of nearly the same energy, can halve or double a heavy mass.", "Values are capped at 50 mₑ. A heavier mass is only rough, and the interpolation's noise can make it far too light.", "The remaining notes are on the crystal's structure and ground state.", "r²SCAN binds monovalent Cu in oxides too weakly against divalent Cu and the metal, by about 0.1 eV for each Cu atom in our test against measurement. So it makes Cu₂O unstable against CuO and Cu, though the real one is stable.", "r²SCAN can choose the wrong magnetic order, or give one to a crystal that really has none."], "caution": "Some of these results are doubtful; see the notes after them.", "values": {"electron_mass_mₑ": "over 50", "electron_masses_by_direction_mₑ": {"at 31° from c": "over 50", "at 30° from a": "over 50", "at 45° from the normal to the bc plane": "over 50"}, "electron_density_of_states_mass_mₑ": 21, "effective_density_of_conduction_states_at_300_K_per_cm3": 2.5e+21, "distance_to_the_next_conduction_band_of_its_spin_eV": 0.0, "hole_mass_mₑ": 32, "hole_masses_by_direction_mₑ": {"at 13° from a": 17, "at 37° from the normal to the ab plane": 28, "at 35° from b": "over 50"}, "hole_density_of_states_mass_mₑ": 9.8, "effective_density_of_valence_states_at_300_K_per_cm3": 7.7e+20, "distance_to_the_next_valence_band_of_its_spin_eV": 0.11}, "structure": {"cell": {"a": 7.206, "b": 7.774, "c": 8.646, "alpha": 102.58, "beta": 105.24, "gamma": 96.37}, "sites": [["Sr", "2i", 0.1223, 0.4858, 0.3066], ["Sr", "2i", 0.2594, 0.911, 0.1088], ["Cu", "2i", 0.4122, 0.6588, 0.7511], ["Se", "2i", 0.1328, 0.9183, 0.7031], ["Se", "2i", 0.2741, 0.3677, 0.912], ["Se", "2i", 0.3982, 0.2024, 0.5305], ["O", "2i", 0.0164, 0.1303, 0.183], ["O", "2i", 0.0309, 0.2945, 0.8529], ["O", "2i", 0.1598, 0.7025, 0.6157], ["O", "2i", 0.2717, 0.591, 0.9067], ["O", "2i", 0.3152, 0.399, 0.5597], ["O", "2i", 0.3331, 0.3794, 0.1194], ["O", "2i", 0.3469, 0.9937, 0.8559], ["O", "2i", 0.3764, 0.7525, 0.3337], ["O", "2i", 0.4422, 0.1847, 0.3431]], "relaxed_in": "r²SCAN", "starting_structure": "a calculated one from the Materials Project"}, "ground_state": {"method": "r²SCAN", "program": "dft", "energy_above_hull_meV_per_atom": 3, "magnetic_order": "antiferromagnetic"}, "notes_on_the_results": {"notes": ["Electrons: 110 mₑ at 31° from c, 230 at 30° from a and 710 at 45° from the normal to the bc plane, with a harmonic mean of 210. Their density-of-states mass, with all bands and valleys, is 21.4 mₑ. At the edge's own wavevector, the next band of its spin lies 0.01 eV higher. Among the states within 0.1 eV of the edge, that vertical distance falls to zero.", "Holes: 17.3 mₑ at 13° from a, 28.5 at 37° from the normal to the ab plane and 650 at 35° from b, with a harmonic mean of 31.7. Their density-of-states mass, with all bands and valleys, is 9.77 mₑ. At the edge's own wavevector, the next band of its spin lies 0.27 eV lower. Among the states within 0.1 eV of the edge, that vertical distance falls to about 0.11 eV.", "The gap of these bands, 1.48 eV, is well under HSE06's, 3.75, but HSE06 can overstate the gaps of such compounds, so either may be the nearer.", "The magnetic cell is twice as large as the crystal's primitive cell. That folds the bands, so the next band can be the same one, brought from another wavevector.", "The remaining notes are on the crystal's structure and ground state.", "Without a U, the gap in r²SCAN of a compound with moments on an open d shell can be several times too narrow."]}, "run_times": {"this_property": ["r²SCAN single point with band energies, 7 runs (60 atoms, 60 k-points, spin-polarised): from 80 s (bands at 1 k-point) to 7.7 min (bands at 160 k-points) on 16 vCPUs (AMD EPYC), summing to 27 min.", "BoltzTraP2, band interpolation and Boltzmann transport (60 atoms, 12 bands, 51 irreducible k-points): 3 s on 4 vCPUs (AMD EPYC).", "Together these used 7.2 vCPU-hours."]}}